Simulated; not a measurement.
{"formula": "NaCu6Se4", "space_group": "R-3m", "property": "plasma frequency and Fermi velocity", "method": {"name": "r²SCAN", "program": "The DFT code and BoltzTraP2 26.3.1", "known_error": "In our tests on 28 metals, its plasma frequencies missed the measured ones by 13% in the median and were mostly too high, most of all in the magnets Fe and FeSn, at 1.7 and 2.6 times the measured."}, "notes": ["BoltzTraP2 interpolated the bands from 299 irreducible k-points. The sums over the Fermi surface are at 300 K, without spin–orbit coupling. The plasma frequency is Drude's, unscreened. All electrons are taken to have one mean free path λ, which isn't calculated. Correlations that make electrons heavier are left out."], "structure": {"cell": {"a": 4.032, "c": 41.386}, "sites": [["Na", "3a", 0, 0, 0], ["Cu", "6c", 0, 0, 0.1481], ["Cu", "6c", 0, 0, 0.2736], ["Cu", "6c", 0, 0, 0.4365], ["Se", "6c", 0, 0, 0.2073], ["Se", "6c", 0, 0, 0.3791]], "relaxed_in": "r²SCAN", "starting_structure": "a calculated one from the Materials Cloud three-dimensional crystals database, as copied in the data set Massive Atomic Diversity"}, "values": {"plasma_frequency_eV": 2.04, "rms_fermi_velocity_1e5_m_per_s": 2.85, "resistivity_times_mean_free_path_1e-16_ohm_m2": 35.8, "lowest_plasma_frequency_eV": 0.61, "highest_plasma_frequency_eV": 2.46, "resistivity_times_mean_free_path_along_best_axis_1e-16_ohm_m2": 24.8, "resistivity_times_mean_free_path_along_worst_axis_1e-16_ohm_m2": 336}, "ground_state": {"method": "r²SCAN", "program": "dft", "energy_above_hull_meV_per_atom": 43, "magnetic_order": "none"}, "notes_on_the_results": {"notes": ["The plasma frequency is 2.46 eV in the ab plane and 0.61 along c, with a root mean square of 2.04. On their own k-mesh, these sums have 0.35 states per eV and atom at the Fermi level.", "The resistivity times λ is 24.8 × 10⁻¹⁶ Ω m² in the ab plane and 336 along c, with a harmonic mean of 35.8."]}, "run_times": {"this_property": ["r²SCAN single point with band energies (11 atoms, 256 k-points, bands at 49 k-points): 19 s on 4 vCPUs (AMD EPYC).", "r²SCAN single point with band energies, 4 runs (11 atoms, 256 k-points): from 14 s (bands at 111 k-points) to 30 s (bands at 320 k-points) on 16 vCPUs (AMD EPYC), summing to 84 s.", "BoltzTraP2, band interpolation and Boltzmann transport, 3 runs (11 atoms, 9 bands): from 3 s (49 irreducible k-points) to 5 s (299 irreducible k-points) on 4 vCPUs (Intel Xeon), summing to 12 s.", "Together these used 24 vCPU-minutes."]}}